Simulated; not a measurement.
{"formula": "Cs3RbK4Br8", "space_group": "R-3m", "property": "refractive index and optical absorption", "method": {"name": "r²SCAN+rVV10 by independent particles, moved to HSE06's gap, without excitons, local fields, phonons or spin–orbit coupling", "program": "dft", "known_error": "In our tests on 54 crystals with direct gaps over 1.2 eV, it missed the refractive index measured below the gap by 3% on average, while Abbe numbers were about a quarter too high, and absorption near the edge was often only half the measured."}, "notes": ["The onsets rest on HSE06's gap, which is too narrow in such halides, and leave out excitons, which lower a real edge and so take back part of that error. In our tests on five, that gap lay from 1.5 eV under the measured edge of absorption to 0.3 above it.", "The remaining notes are on the crystal's structure and ground state.", "The gap of a halide in r²SCAN+rVV10 is typically 25 to 35% too narrow, by our tests."], "caution": "Some of these results are doubtful; see the notes after them.", "structure": {"cell": {"a": 9.607, "c": 23.957}, "sites": [["Cs", "9d", 0.5, 0, 0.5], ["Rb", "3b", 0, 0, 0.5], ["K", "3a", 0, 0, 0], ["K", "9e", 0.5, 0, 0], ["Br", "6c", 0, 0, 0.2597], ["Br", "18h", 0.1631, 0.8369, 0.591]], "relaxed_in": "r²SCAN+rVV10", "starting_structure": "a calculated one from the Alexandria database"}, "values": {"refractive_index_at_long_wavelengths": 1.62, "electronic_permittivity": 2.62, "refractive_index_at_589_nm": 1.64, "refractive_index_at_589_nm_by_polarisation": {"across c": 1.64, "along c": 1.65}, "birefringence_at_long_wavelengths": 0.004, "birefringence_at_589_nm": 0.004, "abbe_number": 38, "onset_of_direct_absorption_at_1_per_μm_eV": 5.56, "onset_above_band_gap_eV": 0.03, "onset_of_direct_absorption_at_10_per_μm_eV": 6.37, "direct_absorption_at_589_nm_per_μm": 0, "efficiency_of_an_ideal_solar_cell_0.5_μm_thick_by_direct_absorption_percent": 0.0}, "ground_state": {"method": "r²SCAN+rVV10", "program": "dft", "energy_above_hull_meV_per_atom": 27, "magnetic_order": "none"}, "notes_on_the_results": {"notes": ["Every transition is moved up by 0.67 eV, which makes the least direct gap 5.52 eV, as in HSE06. That is also its band gap. The calculated cell is nearly 4 copies of a smaller one, whose bands it folds together, so the least direct gap here may be an indirect gap of that smaller cell.", "The transition across r²SCAN+rVV10's least direct gap, at Γ in this cell's folded zone, is allowed: its Kane energy 2|p|²/m is 6.45 eV, as a mean over polarisations (6.3 across c and 6.7 along c). That is summed over the 3 transitions within about 0.03 eV of the lowest.", "The polarisations' onsets lie close together: their spread, from where one reaches 1 per μm to where all do, is 0.03 eV.", "Up to 13 eV, the mean ε₂, smoothed by 0.1 eV, has peaks of 3.5 at 8.2 eV and 3.9 at 9.8 eV.", "Spin–orbit coupling, which is left out, narrows the band gap by 0.16 eV, and may move the onsets by as much."]}, "run_times": {"this_property": ["HSE06 single point (16 atoms, 2×2×2 k-mesh): 7 s on 16 vCPUs (AMD EPYC).", "r²SCAN+rVV10 single point with independent-particle optics (16 atoms, 3×3×3 k-mesh, 171 bands, k·p interpolation between the k-points): 62 s on 4 vCPUs (AMD EPYC).", "r²SCAN+rVV10 single point with independent-particle optics (16 atoms, 3×3×3 k-mesh, 1 k-point for the optics, 56 empty bands): 47 s on 4 vCPUs (Intel Xeon).", "Together these used 9.1 vCPU-minutes."]}}